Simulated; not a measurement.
{"formula": "TiGeTe4", "space_group": "Cmc2_1", "property": "second-order optical susceptibility", "method": {"name": "r²SCAN perturbation theory to third order, for the electrons at low frequency with the ions held, on the structure from r²SCAN+rVV10", "program": "The DFT code, with our own scripts for the figures over directions", "known_error": "The error of these figures isn't known, since our tests against measurement counted no such run."}, "notes": ["The response has local fields but no excitons, and keeps r²SCAN's own gap, which is about 0.4 eV on its k-mesh, though a mesh can miss the band edges.", "The values leave out spin–orbit coupling."], "caution": "Some of these results are doubtful; see the notes after them.", "structure": {"cell": {"a": 3.906, "b": 16.006, "c": 10.859}, "sites": [["Ti", "4a", 0, 0.1544, 0], ["Ge", "4a", 0, 0.2696, 0.1838], ["Te", "4a", 0, 0.1206, 0.7272], ["Te", "4a", 0, 0.2254, 0.4241], ["Te", "4a", 0, 0.3952, 0.6853], ["Te", "4a", 0, 0.4754, 0.4659]], "relaxed_in": "r²SCAN+rVV10", "starting_structure": "a calculated one, made by putting other elements into a structure from the Materials Project or the Crystallography Open Database and relaxing it with the learned potential PET-OMat"}, "values": {"powder_d_pm_per_V": null, "largest_d_with_pump_and_harmonic_polarised_alike_pm_per_V": null}, "ground_state": {"method": "r²SCAN+rVV10", "program": "dft", "energy_above_hull_meV_per_atom": 8, "magnetic_order": "none"}, "notes_on_the_results": {"notes": ["This run failed a check, so its figures are only in these notes, as calculated, and aren't given as values. In r²SCAN+rVV10 the least direct gap is only 0.45 eV, under our limit of 0.7 eV, below which a response of third order depends strongly on the gap, and may not be converged.", "d = χ⁽²⁾/2 in pm/V, with x, y and z along a, b and c: d₃₃ = −1003, d₃₁ = −352, d₃₂ = −174, and symmetry gives the rest.", "Kurtz and Perry's root mean square over orientations, as for a powder, is 566 pm/V. With the pump and its harmonic polarised alike, d reaches 1003 pm/V, along c.", "The electrons' refractive index at low frequency is 4.416 for light polarised along a, 3.438 along b and 4.411 along c. Miller's ratio, the powder's d over the cube of the mean susceptibility of 15.9, is 0.140 pm/V. The run bounds its own numerical error at 0.67 pm/V in an entry of d.", "The remaining notes are on the crystal's structure and ground state.", "In r²SCAN+rVV10, a gap as narrow as this crystal's is often half the real one, or less."]}, "run_times": {"this_property": ["r²SCAN DFPT Raman tensors and χ⁽²⁾ with their ground state (12 atoms, 108 k-points, 845-point k-mesh for the density and further k-points of its own for the field's response): 65 min on 16 vCPUs (Intel Xeon)."]}}